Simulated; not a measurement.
{"formula": "Sr2TiO3F2", "space_group": "P4/nmm", "property": "spin–orbit splittings at the band edges", "method": {"name": "r²SCAN with spin–orbit coupling", "program": "dft", "known_error": "In our tests on 11 semiconductors with no atom heavier than tellurium, r²SCAN's split-off energies were typically 5% under the measured ones (in Carrier and Wei, arXiv:cond-mat/0403409), while its gaps are usually too narrow, and its spin splittings have had only one test against measurement (Sakano et al., arXiv:1205.3005)."}, "notes": ["The bands, and so the gap, were made self-consistent with spin–orbit coupling, with no atom moved.", "The crystal has an inversion, which with time reversal keeps every level twofold, so no band's spins are split.", "Coordinates of k are in the reciprocal axes of the conventional cell.", "The remaining notes are on the crystal's structure and ground state.", "The gap in r²SCAN is typically 20 to 30% too narrow, by our tests."], "structure": {"origin_choice": 2, "cell": {"a": 3.778, "c": 15.689}, "sites": [["Sr", "2c", 0.25, 0.25, 0.0967], ["Sr", "2c", 0.25, 0.25, 0.3966], ["Ti", "2c", 0.25, 0.25, 0.7371], ["O", "2c", 0.25, 0.25, 0.8483], ["O", "4f", 0.75, 0.25, 0.2948], ["F", "2a", 0.75, 0.25, 0], ["F", "2c", 0.25, 0.25, 0.5566]], "relaxed_in": "r²SCAN", "starting_structure": "a calculated one from the Materials Cloud three-dimensional crystals database, as copied in the data set Massive Atomic Diversity"}, "values": {"r²SCAN_gap_without_the_coupling_eV": 2.72, "r²SCAN_gap_with_the_coupling_eV": 2.72, "valence_top_at": "near k = (0.5, 0.5, 0.24)", "conduction_bottom_at": "Γ", "valence_spin_splitting_meV": 0, "valence_spin_splitting_coefficient_α_eV_Å": 0, "conduction_spin_splitting_meV": 0, "conduction_spin_splitting_coefficient_α_eV_Å": 0}, "measured": ["Measured: band gap 3.36 eV (powder, 295 K, diffuse reflectance)."], "ground_state": {"method": "r²SCAN", "program": "dft", "energy_above_hull_meV_per_atom": 75, "magnetic_order": "none"}, "notes_on_the_results": {"notes": ["Without the coupling, neither edge is a threefold level that lies clear of the other bands, so no split-off energy is given."]}, "run_times": {"this_property": ["r²SCAN+SOC single point with band energies (16 atoms, 36 k-points, with a search for the band edges): 1.7 min on 16 vCPUs (AMD EPYC)."]}}